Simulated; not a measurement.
{"formula": "BiAl2S4", "space_group": "P4/nnc", "property": "point defect", "of": {"defect": "P on S's site"}, "method": {"name": "r²SCAN supercell at one k-point, searched from several starting structures in PBEsol, corrected for its size, and set against HSE06's band edges", "program": "VASP 6.6.1, with our DFT code for the band edges and the permittivity, and pydefect 0.10.1 for the correction", "known_error": "Twenty-four acceptors' levels were 0.26 eV from measured ones on average, and mostly too deep; formation energies were 0.5 eV off for Schottky and Frenkel pairs, nearly all in halides, and a like calculation of neutral oxygen vacancies was 0.8 eV off."}, "notes": ["Charges from +3 to −1 were calculated, in a supercell of 56 atoms whose images lie 10.8 Å apart. There, at one mean-value k-point, away from Γ, VASP relaxed 15 defect structures with PBEsol, and then, with r²SCAN, the best at each charge that the defect held. A relaxation stops, often at its first step in the second functional, once it is predicted to gain under 4 meV more in the first or 8 meV in the second, and that gain is counted. One that runs out of steps may have up to 50 meV left. The size correction (after Kumagai and Oba) uses a static permittivity of 7.6 to 15.8 by axis.", "The band edges are HSE06's, by our DFT code, 3.4 eV apart. Aligned by the mean electrostatic potential, HSE06's valence-band top lies 0.30 eV below r²SCAN's, and its conduction-band bottom 0.11 eV above r²SCAN's, whose gap is 2.97 eV with the supercell's settings. These values leave out spin–orbit coupling, which narrows the ground state's gap by 0.96 eV. Unless it is said below, a deep level stays put while those edges move, so its depth changes by that edge's shift.", "Only the nearest neighbours are listed, so longer bonds may be left out.", "The remaining notes are on the crystal's structure and ground state.", "Without spin–orbit coupling, the gap in r²SCAN of a compound of Pb, Bi or Po can be far wider than the real one, as it is in PbTe and Bi₂Te₃.", "With spin–orbit coupling a gap in r²SCAN is usually too narrow, so it needn't be nearer the real one than the gap without."], "caution": "Some of these results are doubtful; see the notes after them.", "structure": {"origin_choice": 2, "cell": {"a": 7.621, "c": 11.944}, "sites": [["Bi", "4e", 0.25, 0.25, 0.1188], ["Al", "4c", 0.25, 0.75, 0.75], ["Al", "4d", 0.25, 0.75, 0], ["S", "16k", 0.0895, 0.5944, 0.6251]], "relaxed_in": "r²SCAN", "starting_structure": "a calculated one from the Materials Project"}, "values": {"stable_charges": null, "transition_levels": null, "formation_energy_with_fermi_level_at_valence_band_top_eV": null, "formation_energy_with_fermi_level_in_mid_gap_eV": null}, "ground_state": {"method": "r²SCAN", "program": "our DFT code", "energy_above_hull_meV_per_atom": 0, "magnetic_order": "none"}, "notes_on_the_results": {"notes": ["The defect's levels aren't settled, since at a charge of +3 the whole cell rearranged. Started from the same rearrangement, the perfect supercell gains nothing that matters in PBEsol, so the rearrangement is the defect's own, and reaches too far for this cell.", "The study goes on without counting those runs of the defect, so none of the numbers below is settled. As the Fermi level rises through the gap, the defect's charge goes from +3 to 0, then −1. (+3/0) isn't settled: at a charge of +2, its electron might trap itself in so polar a crystal, and no distortion that would trap it was calculated. (0/−1) lies 1.03 eV above the valence-band top and 2.34 eV below the conduction-band bottom: its hole traps itself on a single P (one with 2 Al and 1 Bi neighbours). That comes from the closed shell's own orbital, counted from the band edge, which avoids the self-interaction that spreads such a carrier. This level moves with that edge, so HSE06's shift is no part of its depth. A missing state could only deepen the acceptor level.", "At a charge of −1, it has 2 Al at 2.31 Å and 1 Bi at 2.64 Å, where S had 2 Al at 2.27 Å. At a charge of +3, it has 1 S at 2.26 Å and 2 Al at 2.29 to 2.36 Å, where S had 2 Al at 2.27 Å, and lies 0.3 Å off the site, and one Al atom has moved 1.6 Å off its site. At a charge of 0 the defect has the trapped hole. 57% of its orbital is on one P, with 8% on one Bi and 7% on one S nearby. The P's 2 bonds to Al, of 2.31 Å, lengthen by 0.02 Å, and its bond to Bi, of 2.64 Å, lengthens by 0.10 Å. The P moves 0.23 Å relative to those neighbours.", "Formation energy, not settled: 0.95 eV with the Fermi level in mid-gap (−0.03 eV at the valence-band top and −0.74 eV at the conduction-band bottom), under the conditions of growth that favour the defect most, with chemical potentials, counted from the elements at 0 K, of 0.00 eV for P and −1.02 eV for S, in equilibrium with elemental Bi, elemental P and solid Al₂S₃ from the Materials Project. Where the energy is below zero, the defect would form until it had moved the Fermi level.", "At a charge of 0 the defect can capture an electron from the conduction-band bottom, which frees 2.34 eV. Its luminescence isn't settled, since its levels aren't, so these numbers are only for information. The atoms then move, by 4.9 amu^½ Å in mass-weighted distance, and give 0.66 eV to phonons, so the emission peaks at 1.69 eV. Of that relaxation, 0.20 eV is the correction for the cell's size, mostly for the ions' polarisation beyond it. The motion and its forces are only those within the cell. By the forces that set off that motion, the phonons' mean energy is 31 meV, and so the Huang–Rhys factor is 21. That makes the band 0.34 eV wide at half its height in the cold, and 0.46 eV at 300 K. The two states' parabolas cross 1.1 eV up, which is the classical barrier to capture without light. Any error in HSE06's gap passes into these energies.", "At a charge of +3 at least one starting structure didn't settle, or rearranged the whole cell, and is left out.", "These further numbers aren't settled. States at a charge of +2 and +1 aren't counted, since this method can't put a further, loosely held hole on the same footing as the trapped first one. Another state at a charge of +3 isn't counted, since the whole cell rearranged. If they are counted, then by r²SCAN's own states, at +3, +2, +1, 0 and −1, without the trapped one, the metastable (+2/+1) lies 0.36 eV above the valence-band top, (+3/+1) lies 0.70 eV above the valence-band top, (+1/0) lies 0.75 eV above the valence-band top and the metastable (+3/+2) lies 1.05 eV above the valence-band top."]}, "run_times": {"this_property": ["Our DFT code, r²SCAN single point (28 atoms, 18 k-points): 14 s on 4 vCPUs (AMD EPYC).", "Our DFT code, HSE06 single point with band energies (28 atoms, 18 k-points, bands at 4 k-points): 2.2 min on 32 vCPUs (AMD EPYC).", "Our DFT code, r²SCAN single point with band energies (28 atoms, 32 k-points, bands at 4 k-points): 23 s on 4 vCPUs (AMD EPYC).", "Our DFT code, r²SCAN DFPT Γ-point phonons, permittivity and Born charges with their ground state (28 atoms, 18 k-points, further k-points of its own for the field's response): 62 s on 16 vCPUs (AMD EPYC).", "pydefect, finite-size charge corrections, 46 runs: 2 to 6 s each on 4 vCPUs, summing to 2.5 min.", "Its runs, timed or not, include those on the perfect crystal, and any on an element, but not those behind its hull of competing phases."]}}